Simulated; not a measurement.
{"formula": "K4WO5", "space_group": "P-1", "property": "band gap", "method": {"name": "HSE06, without phonons or spin–orbit coupling, but for the values that name the coupling", "program": "our DFT code"}, "notes": ["The change that spin–orbit coupling makes to the gap is from HSE06 made self-consistent with it.", "Coordinates of k are in the reciprocal axes of the conventional cell."], "caution": "The crystal's structure or ground state is in some doubt; see the notes after the results.", "structure": {"cell": {"a": 6.262, "b": 10.2, "c": 16.892, "alpha": 94.39, "beta": 92.46, "gamma": 96.2}, "sites": [["K", "2i", 0.0098, 0.0091, 0.179], ["K", "2i", 0.0583, 0.579, 0.4163], ["K", "2i", 0.0776, 0.1916, 0.0044], ["K", "2i", 0.0787, 0.349, 0.2184], ["K", "2i", 0.2304, 0.5385, 0.0574], ["K", "2i", 0.2457, 0.9538, 0.4284], ["K", "2i", 0.2669, 0.4073, 0.8519], ["K", "2i", 0.28, 0.1148, 0.6541], ["K", "2i", 0.4308, 0.9102, 0.0942], ["K", "2i", 0.4449, 0.1613, 0.29], ["K", "2i", 0.4466, 0.5006, 0.6791], ["K", "2i", 0.459, 0.2968, 0.4957], ["W", "2i", 0.0624, 0.7755, 0.5922], ["W", "2i", 0.2177, 0.7315, 0.2489], ["W", "2i", 0.3982, 0.7444, 0.9025], ["O", "2i", 0.037, 0.8827, 0.6836], ["O", "2i", 0.0496, 0.3088, 0.7127], ["O", "2i", 0.072, 0.1815, 0.499], ["O", "2i", 0.0888, 0.7578, 0.1461], ["O", "2i", 0.1387, 0.6362, 0.9238], ["O", "2i", 0.1851, 0.3367, 0.3804], ["O", "2i", 0.2119, 0.6287, 0.5815], ["O", "2i", 0.2715, 0.8968, 0.9264], ["O", "2i", 0.3238, 0.8833, 0.573], ["O", "2i", 0.342, 0.1578, 0.125], ["O", "2i", 0.3423, 0.5908, 0.2057], ["O", "2i", 0.3529, 0.9026, 0.2523], ["O", "2i", 0.3583, 0.7166, 0.3505], ["O", "2i", 0.3706, 0.6618, 0.8012], ["O", "2i", 0.4598, 0.3199, 0.013]], "relaxed_in": "r²SCAN", "starting_structure": "a calculated one from the Materials Project"}, "values": {"band_gap_eV": 4.94, "gap_type": "indirect, but nearly direct", "valence_top_at": "zone-boundary point k = (0, 0.5, −0.5)", "conduction_bottom_at": "Γ", "least_direct_gap_eV": 4.96, "least_direct_gap_at": "Γ", "band_gap_with_spin_orbit_eV": 4.94, "least_direct_gap_with_spin_orbit_eV": 4.96}, "ground_state": {"method": "r²SCAN", "program": "our DFT code", "energy_above_hull_meV_per_atom": 0, "band_gap_eV": 3.96, "band_gap_with_spin_orbit_eV": 3.96, "magnetic_order": "none"}, "notes_on_the_results": {"notes": ["The remaining notes are on the crystal's structure and ground state.", "Only estimates put some other structures of this formula higher, so one may still be lower. They rest partly on a stored DFT result in VASP's r²SCAN+rVV10, shifted by a fit to the scale of our DFT code's r²SCAN, and partly on a structure that a learned potential relaxed, and DFT didn't."], "on_the_method": {"known_error": "In our tests on 35 oxides of early transition metals to which it gave over 4 eV, HSE06's gap was always wider than the measured one, mostly an edge of absorption, by 1.0 eV on average."}}, "run_times": {"this_property": ["Our DFT code, HSE06 single point with band energies, 2 runs (60 atoms, 6 k-points): 47 s (bands at 1 k-point) and 85 s (bands at 6 k-points) on 32 vCPUs (Intel Xeon).", "Our DFT code, HSE06+SOC single point with band energies (60 atoms, 6 k-points, bands at 1 k-point): 4.8 min on 32 vCPUs (Intel Xeon).", "Together these used 3.8 vCPU-hours."]}}